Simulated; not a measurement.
{"material": "amorphous SiO₂/largely crystalline HfO₂ with an oxide layer of 75% Y and 25% Rb", "family": "dipole layers between amorphous silica and largely crystalline hafnia", "design": {"dopant": "Y", "codopant": "Rb", "share": 25}, "added_cations_1e14_per_cm2": {"Rb": 1.81, "Y": 5.44}, "method": "Learned potentials made this structure. NEP89 quenched the two films, and PET-MAD relaxed them, and then, with every mass set to 25 u, melted the middle of the stack at 5000 K, held it at 3200 K for 4.5 ps, cooled it to 1400 K in 9 ps and then to 100 K, and relaxed it. r²SCAN at 500 eV (PAW, Γ point, dipole correction) then relaxed it for up to 12 steps, towards 0.12 eV/Å. Atoms tagged 0 stayed where the potentials put them, and those tagged 2 moved as one body. The undoped stacks' and crystalline oxides' values were calculated beforehand in the DFT code, with the same PAW files. A threshold shift is the vacuum step of a blank, which is the same stack with a layer of HfO₂, less this stack's.", "check_against_measurements": "This method missed its check: for six elements, differences between mean shifts were 0.32 V off, where 0.25 was allowed and predicting no change gives 0.44. That supports a large change's direction, and not its size. The other quantities are unchecked. No measured shift was compared for Rb. Measured with Y alone, in other stacks: −0.14 V for 0.1 nm of its oxide, and −0.22 V for 0.7 nm (Zheng et al., IEEE Transactions on Electron Devices, 2022).", "limits": "There is no silicon channel, gate metal or fixed charge, and the layer was put at the interface by hand. The potentials have no explicit long-range electrostatics. PET-MAD's energies favour large dipoles more than r²SCAN's do, so it probably exaggerates differences between layers. The slab's free faces can set its gap. The melt's height is fixed by an assumed volume for each oxide, which the added thickness mostly repeats.", "note": "This is one small glass. Its step scatters from glass to glass by 0.6 to 1.2 V, depending on the layer, so only the mean of many is a prediction. A state's shares are as the DFT code divides it among the atoms, and another division would give other shares.", "zero_of_the_shifts": "The blank only adds HfO₂ to HfO₂, which should shift nothing, yet its vacuum step lies 0.26 ± 0.05 V from that of the stack with no layer, for an unknown cause. So the zero of these shifts is unsure by about that much, and those from the blank were mostly more negative than the measured ones.", "threshold_shift_of_all_cells_V": {"mean": -1.014, "standard_error": 0.09, "cells": 125, "mean_from_the_stack_with_no_layer": -0.749}, "r2SCAN": {"vacuum_step_hafnia_less_silica_eV": -1.633, "slab_gap_eV": 4.185, "highest_filled_state_shares": {"Si": 0.03, "O": 0.95, "Hf": 0.01, "Y": 0.02, "Rb": 0.0}, "lowest_empty_state_shares": {"Si": 0.0, "O": 0.4, "Hf": 0.6, "Y": 0.0, "Rb": 0.0}, "threshold_shift_V": -0.06, "largest_force_left_eV_per_angstrom": 0.148, "dopants": {"Rb": {"effective_coordination_number": 8.23, "oxygen_bond_angstrom": 3.048, "share_of_its_oxygens_on_Si": 0.94, "share_of_its_oxygens_on_Hf": 0.17}, "Y": {"effective_coordination_number": 5.29, "oxygen_bond_angstrom": 2.284, "share_of_its_oxygens_on_Si": 0.57, "share_of_its_oxygens_on_Hf": 0.5}}, "Si_O_Si_bridges": 39, "oxygens_on_one_Si": 18, "O_O_bonds": 0}, "structure_from_the_learned_potentials": {"cell_angstrom": [10.5, 10.5, 29.0], "elements": "Si O O O O O Si O O O O O Si Si O Si O O O Si O O O Si O Si Si Si O O Si Si O Si Si Si O O O Si Si O Si O O Si O O O O O Si O Si O O O O Si O Si O Si O O O O O O O O O O O O O O O Hf Hf O O O O O Hf Hf Hf Hf O O O O O O O Hf O Hf Hf O Hf O Hf Hf O O O O O Hf O O O O O O Hf O O O Hf O O Hf Hf O Hf O O Hf O Hf Hf O Hf O O O O O O Hf Hf O O Y O O Y Rb Y O Y Y O O Y O O O Rb", "tags": "110111110011111110000100100001110110001000001000001010101010001011100111111222121221212111212211212222212221112112122112121111122212212211122211111111111111111111", "positions_angstrom": [[0.108, 3.547, 16.93], [2.158, 6.055, 10.682], [5.498, 1.942, 7.666], [8.683, 8.391, 10.28], [3.98, 10.453, 18.073], [3.545, 7.981, 9.649], [2.472, 6.843, 9.305], [0.984, 7.752, 12.518], [8.62, 5.064, 6.567], [3.021, 6.167, 7.873], [4.397, 1.57, 12.417], [7.184, 0.572, 14.722], [4.88, 8.428, 10.415], [7.674, 2.124, 14.856], [5.213, 7.362, 11.566], [10.256, 8.389, 13.51], [7.576, 6.279, 11.485], [2.45, 4.68, 5.664], [6.457, 4.384, 7.896], [3.416, 8.642, 6.128], [3.221, 0.674, 7.306], [8.329, 5.975, 9.023], [1.993, 8.897, 6.924], [6.089, 3.212, 6.844], [9.417, 7.109, 14.003], [8.752, 9.887, 7.189], [2.376, 6.126, 6.358], [6.188, 8.374, 7.679], [5.011, 3.895, 5.841], [4.062, 1.509, 9.792], [5.432, 4.367, 14.301], [5.008, 0.9, 11.073], [9.232, 0.253, 5.889], [8.667, 6.792, 10.398], [0.902, 6.234, 11.779], [0.744, 7.982, 7.45], [3.233, 3.182, 7.659], [9.786, 8.64, 7.361], [1.064, 7.603, 8.975], [7.53, 5.58, 7.683], [8.826, 3.444, 6.468], [0.48, 1.343, 7.507], [0.002, 1.269, 5.947], [3.533, 9.895, 5.097], [5.666, 5.128, 12.875], [3.462, 3.5, 6.06], [7.404, 2.807, 5.996], [4.726, 8.61, 7.061], [8.807, 0.345, 8.508], [3.287, 2.171, 5.153], [9.611, 9.686, 12.781], [3.953, 1.818, 8.208], [2.02, 2.003, 13.503], [2.821, 0.724, 5.7], [6.618, 3.278, 14.533], [9.991, 2.781, 5.54], [6.589, 0.895, 10.928], [9.069, 2.975, 8.01], [6.342, 6.546, 12.446], [6.768, 6.92, 7.26], [9.789, 1.638, 8.567], [0.836, 6.633, 6.52], [3.603, 2.01, 13.804], [7.237, 9.408, 7.015], [4.508, 9.828, 11.129], [10.084, 1.528, 10.14], [1.052, 5.089, 12.87], [3.229, 7.18, 5.447], [1.272, 0.677, 5.186], [10.061, 6.154, 10.912], [8.081, 2.039, 16.457], [6.044, 8.576, 9.286], [6.311, 5.443, 19.951], [1.332, 3.862, 18.011], [9.064, 1.951, 20.161], [10.154, 5.387, 23.854], [2.096, 5.393, 23.893], [7.665, 3.645, 22.085], [7.814, 1.897, 18.478], [0.948, 0.137, 23.473], [5.098, 8.436, 15.968], [10.191, 3.636, 21.896], [2.098, 8.886, 23.893], [6.773, 3.656, 18.292], [4.898, 5.399, 23.834], [0.024, 0.107, 19.712], [3.529, 8.891, 22.358], [0.019, 3.637, 19.87], [6.547, 7.131, 15.749], [3.802, 8.917, 20.215], [4.9, 1.898, 23.836], [9.094, 8.932, 20.189], [10.19, 7.139, 21.897], [4.939, 7.143, 21.876], [9.19, 0.127, 18.15], [3.815, 5.407, 20.27], [8.782, 5.394, 22.381], [6.633, 0.177, 18.084], [8.781, 1.894, 22.38], [0.949, 7.139, 23.475], [7.667, 7.146, 22.085], [6.19, 0.147, 23.468], [4.898, 8.896, 23.832], [2.572, 8.828, 18.59], [0.95, 3.638, 23.475], [2.41, 0.139, 22.075], [4.938, 3.642, 21.88], [3.828, 1.837, 20.129], [8.111, 8.734, 16.39], [1.067, 1.905, 19.793], [6.191, 3.646, 23.468], [9.394, 3.66, 18.082], [6.347, 8.923, 19.927], [7.338, 5.396, 23.898], [3.88, 3.797, 18.244], [2.413, 3.642, 22.078], [10.154, 8.895, 23.852], [0.01, 7.122, 19.81], [8.022, 5.793, 16.445], [2.1, 1.888, 23.892], [6.338, 1.856, 19.948], [6.191, 7.146, 23.465], [6.608, 7.172, 18.122], [1.157, 5.381, 20.038], [5.254, 7.175, 19.762], [7.784, 5.437, 18.442], [1.142, 8.825, 20.055], [3.53, 1.891, 22.361], [7.341, 1.898, 23.903], [7.663, 0.148, 22.086], [2.67, 5.436, 18.635], [7.338, 8.898, 23.898], [3.529, 5.394, 22.36], [5.19, 0.162, 19.738], [2.41, 7.142, 22.073], [8.781, 8.897, 22.379], [9.078, 5.324, 20.168], [9.101, 2.208, 14.094], [3.839, 7.106, 18.304], [4.938, 0.144, 21.879], [10.158, 1.888, 23.849], [10.189, 0.135, 21.894], [7.86, 8.9, 18.474], [5.236, 3.628, 19.742], [0.442, 2.112, 16.293], [5.359, 5.501, 15.447], [9.432, 0.119, 15.731], [1.371, 10.394, 18.119], [4.029, 3.559, 14.185], [2.588, 1.814, 18.177], [1.703, 0.089, 11.323], [5.499, 10.456, 16.066], [9.19, 7.174, 18.323], [8.56, 10.428, 10.943], [9.884, 6.925, 16.072], [0.29, 8.954, 15.013], [1.344, 7.111, 18.069], [0.459, 3.366, 13.961], [3.992, 1.089, 15.075], [6.608, 7.392, 13.783], [0.137, 4.71, 15.823], [3.381, 7.28, 14.02]]}, "structure_after_r2SCAN": {"cell_angstrom": [10.5, 10.5, 29.0], "elements": "Si O O O O O Si O O O O O Si Si O Si O O O Si O O O Si O Si Si Si O O Si Si O Si Si Si O O O Si Si O Si O O Si O O O O O Si O Si O O O O Si O Si O Si O O O O O O O O O O O O O O O Hf Hf O O O O O Hf Hf Hf Hf O O O O O O O Hf O Hf Hf O Hf O Hf Hf O O O O O Hf O O O O O O Hf O O O Hf O O Hf Hf O Hf O O Hf O Hf Hf O Hf O O O O O O Hf Hf O O Y O O Y Rb Y O Y Y O O Y O O O Rb", "tags": "110111110011111110000100100001110110001000001000001010101010001011100111111222121221212111212211212222212221112112122112121111122212212211122211111111111111111111", "positions_angstrom": [[0.192, 3.122, 16.14], [2.256, 5.909, 10.494], [5.498, 1.942, 7.666], [8.74, 8.362, 10.489], [4.115, 10.066, 17.349], [3.494, 8.085, 9.596], [2.502, 6.873, 9.245], [1.162, 7.672, 12.129], [8.62, 5.064, 6.567], [3.021, 6.167, 7.873], [4.52, 1.446, 12.397], [7.007, 0.261, 13.805], [4.883, 8.368, 10.354], [7.61, 1.738, 14.095], [5.131, 7.108, 11.306], [10.479, 8.21, 13.174], [7.546, 5.993, 11.141], [2.45, 4.68, 5.664], [6.457, 4.384, 7.896], [3.416, 8.642, 6.128], [3.221, 0.674, 7.306], [8.471, 6.109, 8.862], [1.993, 8.897, 6.924], [6.089, 3.212, 6.844], [9.523, 6.953, 13.405], [8.752, 9.887, 7.189], [2.376, 6.126, 6.358], [6.188, 8.374, 7.679], [5.011, 3.895, 5.841], [4.056, 1.424, 9.778], [5.42, 4.113, 13.963], [5.062, 0.824, 11.01], [9.232, 0.253, 5.889], [8.726, 6.757, 10.329], [0.984, 6.11, 11.531], [0.744, 7.982, 7.45], [3.233, 3.182, 7.659], [9.786, 8.64, 7.361], [1.076, 7.631, 8.98], [7.53, 5.58, 7.683], [8.826, 3.444, 6.468], [0.48, 1.343, 7.507], [0.002, 1.269, 5.947], [3.533, 9.895, 5.097], [5.629, 4.856, 12.523], [3.462, 3.5, 6.06], [7.404, 2.807, 5.996], [4.726, 8.61, 7.061], [8.807, 0.345, 8.508], [3.287, 2.171, 5.153], [9.871, 9.682, 12.81], [3.953, 1.818, 8.208], [2.011, 1.828, 13.024], [2.821, 0.724, 5.7], [6.524, 2.938, 14.13], [9.991, 2.781, 5.54], [6.619, 0.908, 10.763], [9.069, 2.975, 8.01], [6.305, 6.265, 12.081], [6.768, 6.92, 7.26], [9.789, 1.638, 8.567], [0.836, 6.633, 6.52], [3.507, 1.914, 13.588], [7.237, 9.408, 7.015], [4.622, 9.736, 11.159], [10.098, 1.567, 10.151], [1.162, 4.975, 12.619], [3.229, 7.18, 5.447], [1.272, 0.677, 5.186], [10.108, 6.005, 10.737], [8.162, 1.516, 15.646], [6.073, 8.558, 9.278], [6.46, 5.052, 19.195], [1.465, 3.474, 17.131], [9.254, 1.573, 19.409], [10.361, 4.999, 23.076], [2.304, 5.004, 23.115], [7.872, 3.256, 21.307], [7.968, 1.515, 17.736], [1.156, -0.251, 22.696], [5.137, 8.206, 15.395], [10.398, 3.248, 21.119], [2.305, 8.498, 23.115], [6.917, 3.258, 17.523], [5.106, 5.01, 23.057], [0.237, -0.265, 18.94], [3.736, 8.503, 21.581], [0.207, 3.218, 19.086], [6.641, 6.904, 15.263], [3.967, 8.518, 19.434], [5.107, 1.51, 23.059], [9.301, 8.554, 19.444], [10.398, 6.75, 21.119], [5.147, 6.755, 21.099], [9.334, -0.227, 17.449], [3.981, 5.01, 19.486], [8.989, 5.006, 21.603], [6.755, -0.188, 17.343], [8.989, 1.506, 21.603], [1.156, 6.751, 22.698], [7.874, 6.758, 21.308], [6.397, -0.242, 22.691], [5.106, 8.508, 23.055], [2.738, 8.442, 17.779], [1.158, 3.25, 22.698], [2.618, -0.25, 21.297], [5.146, 3.254, 21.102], [4.025, 1.467, 19.358], [8.204, 8.408, 15.73], [1.265, 1.526, 18.951], [6.399, 3.257, 22.69], [9.517, 3.212, 17.323], [6.512, 8.563, 19.222], [7.546, 5.008, 23.12], [4.03, 3.391, 17.464], [2.621, 3.254, 21.3], [10.361, 8.506, 23.075], [0.203, 6.72, 19.031], [8.119, 5.449, 15.76], [2.308, 1.5, 23.115], [6.537, 1.474, 19.211], [6.399, 6.758, 22.688], [6.767, 6.828, 17.458], [1.34, 4.961, 19.241], [5.391, 6.8, 19.01], [7.924, 5.042, 17.731], [1.336, 8.426, 19.254], [3.738, 1.503, 21.583], [7.549, 1.51, 23.125], [7.87, -0.24, 21.309], [2.836, 5.02, 17.838], [7.546, 8.509, 23.121], [3.737, 5.005, 21.583], [5.342, -0.202, 18.986], [2.618, 6.753, 21.296], [8.988, 8.509, 21.602], [9.264, 4.925, 19.396], [8.901, 1.937, 13.13], [3.983, 6.703, 17.54], [5.145, -0.244, 21.102], [10.366, 1.5, 23.072], [10.397, -0.254, 21.116], [8.017, 8.559, 17.797], [5.382, 3.223, 18.966], [0.439, 1.679, 15.491], [5.436, 5.255, 15.093], [9.657, -0.236, 15.095], [1.511, 9.997, 17.31], [3.924, 3.462, 13.944], [2.775, 1.404, 17.203], [1.754, -0.223, 10.765], [5.524, 10.21, 15.384], [9.326, 6.799, 17.609], [8.556, 10.514, 11.094], [10.031, 6.48, 15.432], [0.577, 8.479, 14.703], [1.483, 6.682, 17.26], [0.308, 3.075, 13.097], [3.752, 1.066, 14.978], [6.704, 7.154, 13.333], [0.08, 4.26, 15.028], [3.309, 6.767, 13.813]]}, "run_times": ["melt and quench of 2 cells with the learned potential PET-MAD, 64 runs (162 atoms): 2,376 to 4,956 s each on 4 vCPUs (AMD EPYC, Intel Xeon).", "r²SCAN relaxation, 126 runs (162 atoms): 130 to 880 s each on 16 vCPUs (AMD EPYC, Intel Xeon).", "HSE06 single point, 4 runs (162 atoms): 788 to 1,684 s each on 16 vCPUs (Intel Xeon)."]}